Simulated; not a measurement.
{"formula": "HfTiN2", "space_group": "I4_1/amd", "property": "vacancy", "of": {"defect": "Ti vacancy", "charge": 0}, "method": {"name": "r²SCAN supercell, relaxed in a fixed cell", "program": "dft", "known_error": "In 25 pure metals the vacancy's energy was 0.3 eV from the measured one on average and up to 1.1 eV off; no alloy or metallic compound was checked, and of magnetic compounds only two oxides, whose O vacancies were 0.3 and 0.9 eV too high."}, "notes": ["It is in a supercell of 80 atoms that repeats every 9.8 Å.", "In the compound the chemical potential of Ti is at most its element's, and wherever it is lower, the vacancy costs less by as much.", "The values leave out spin–orbit coupling."], "caution": "Some of these results are doubtful; see the notes after them.", "structure": {"origin_choice": 2, "cell": {"a": 4.407, "c": 8.779}, "sites": [["Hf", "4a", 0, 0.75, 0.125], ["Ti", "4b", 0, 0.25, 0.375], ["N", "8e", 0, 0.25, 0.1267]], "relaxed_in": "r²SCAN", "starting_structure": "a calculated one from the Alexandria database"}, "values": {"formation_energy_with_its_atom_put_in_its_element_eV": 1.97, "the_same_with_no_atom_moved_eV": 2.85, "element_as": "ω-Ti (space group P6/mmm, lower in r²SCAN than its usual form)", "change_of_net_moment_muB": 0.0}, "ground_state": {"method": "r²SCAN", "program": "dft", "energy_above_hull_meV_per_atom": 39, "magnetic_order": "none"}, "notes_on_the_results": {"notes": ["The energy with no atom moved is rough, since it adds the gain by relaxing as found on the relaxation's coarser k-points.", "Relaxing moves the nearest atoms: 6 N by 0.11 Å outwards on average.", "The final run's finer k-points lowered the vacancy's energy by 0.11 eV, which is included. A learned potential (PET-OMat) gave DFT its first guess, and found no other low minimum by pushing the atoms around this vacancy."]}, "run_times": {"this_property": ["The learned potential PET-OMat, relaxations of a supercell with a vacancy (79 atoms, 1 defect position): 26 s on 16 vCPUs (AMD EPYC).", "r²SCAN relaxation in a fixed cell, 2 runs (3×3×3 k-mesh, 5 steps): 1.7 min (79 atoms) and 2.0 min (80 atoms) on 16 vCPUs (AMD EPYC).", "r²SCAN single point, 5 runs: from 32 s (8 atoms, 1,800 k-points) to 5.8 min (79 atoms, 180 k-points) on 16 vCPUs (AMD EPYC), summing to 13 min.", "r²SCAN single point (8 atoms, 270 k-points): 14 s on 4 vCPUs (AMD EPYC).", "Together these used 4.7 vCPU-hours.", "Its runs, timed or not, include those on the perfect crystal, but not any shared ones behind its element's energy."]}}